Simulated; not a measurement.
{"formula": "Ba3Te2O9", "space_group": "P6_3/mmc", "property": "point defect", "of": {"defect": "Sb on Te's site"}, "method": {"name": "r²SCAN supercell at one k-point, searched from several starting structures in PBEsol, relaxed in VASP, given its energies by single points in our DFT code, corrected for its size, and set against HSE06's band edges", "program": "VASP 6.6.1 for the supercells' structures, with our DFT code for their energies, our DFT code for the band edges and the permittivity, and pydefect 0.10.1 for the correction", "known_error": "Twenty-four acceptors' levels were 0.26 eV from measured ones on average, and mostly too deep, and localised holes were up to 0.8 eV too deep; formation energies were 0.5 eV off for Schottky and Frenkel pairs, nearly all in halides, and a like calculation of neutral oxygen vacancies was 0.8 eV off. All those tests but the oxygen vacancies' had VASP's energies for the supercells, and not our DFT code's. The cells weren't relaxed again in our DFT code, which would usually change the energies only slightly. A capture's relaxation and emission peak are more sensitive to that."}, "notes": ["Charges from +1 to −1 were calculated, in a supercell of 84 atoms whose images lie 10.2 Å apart. There, at one mean-value k-point, away from Γ, VASP relaxed eight defect structures with PBEsol, and then, with r²SCAN, the best at each charge that the defect held. A relaxation stops, often at its first step in the second functional, once it is predicted to gain under 4 meV more in the first or 8 meV in the second, and that gain is counted. One that runs out of steps may have up to 50 meV left. The size correction (after Kumagai and Oba) uses a static permittivity of 15.2 to 17.3 by axis.", "This Sb has no valence electron left to give once the defect's charge is −1, so at +1 the further holes are on the host's atoms, some of which may have formed a new bond. Only the nearest neighbours are listed, so longer bonds may be left out. HSE06 often makes so wide a gap too narrow, by a few tenths of an eV or, in the widest, by over 2 eV, so levels may lie further from one edge or both than is given, and one just inside the true gap may be missed. The edges' error also passes into the formation energies of charged states, and of those with a shallow or localised carrier.", "The remaining notes are on the crystal's structure and ground state.", "The gap in r²SCAN is typically 20 to 30% too narrow, by our tests."], "caution": "Some of these results are doubtful; see the notes after them.", "values": {"host_band_gap_eV": 4.49, "stable_charges": null, "transition_levels": [{"charges": "+1/0", "above_valence_band_eV": null, "below_conduction_band_eV": null}, {"charges": "0/-1", "above_valence_band_eV": 1.29, "below_conduction_band_eV": 3.2, "kind": "hole localised at the defect"}], "formation_energy_with_fermi_level_at_valence_band_top_eV": {"+1": null, "0": 1.82, "-1": 3.11}, "formation_energy_with_fermi_level_in_mid_gap_eV": 0.87, "growth_for_these_energies": {"favours_the_defect": "most", "chemical_potentials_from_elements_at_0_K_eV": {"Sb": -3.3, "Te": -1.93}, "in_equilibrium_with": ["O₂ gas at 1000 K and 1 bar", "solid Ba₃TeO₆ (structure by analogy)", "solid BaSb₂O₆ from the Materials Project"]}, "unpaired_electrons": {"+1": null, "0": 1, "-1": 0}, "capture_of_a_carrier": {"charge_before": 0, "captures": "electron", "zero_phonon_line_eV": 3.2, "relaxation_energy_eV": 1.18, "mean_phonon_energy_meV": 48, "huang_rhys_factor": 24.7, "classical_barrier_to_nonradiative_capture_eV": 0.87, "emission_peak_if_radiative_eV": 2.02, "emission_width_at_300_K_eV": 0.65}}, "structure": {"cell": {"a": 5.88, "c": 14.359}, "sites": [["Ba", "2c", "1/3", "2/3", 0.25], ["Ba", "4f", "1/3", "2/3", 0.5608], ["Te", "4e", 0, 0, 0.1495], ["O", "6h", 0.8572, 0.7144, 0.25], ["O", "12k", 0.1634, 0.3268, 0.0911]], "relaxed_in": "r²SCAN", "starting_structure": "a measured one from the Crystallography Open Database"}, "ground_state": {"method": "r²SCAN", "program": "our DFT code", "energy_above_hull_meV_per_atom": 0, "magnetic_order": "none"}, "notes_on_the_results": {"notes": ["Aligned by the mean electrostatic potential, HSE06's valence-band top lies 0.84 eV below r²SCAN's, and its conduction-band bottom 0.31 eV above r²SCAN's, whose gap is 3.34 eV with the supercell's settings. These values leave out spin–orbit coupling, which hardly changes the ground state's gap. Unless it is said below, a deep level stays put while those edges move, so its depth changes by that edge's shift.", "The formation energies and levels are from single points in our DFT code with r²SCAN, at the same k-point, on the structures that VASP relaxed: the perfect cell's and the defect's at charges of +1, 0 and −1, and also as the trapped hole distorts it. The elements' energies are our DFT code's too, as the chemical potentials are. The structures, the spins, the orbitals that decide which states count and the relaxation that follows a capture are VASP's. So are r²SCAN's own gap and band edges above, and the energy by which the perfect crystal traps a carrier, which therefore compares only roughly with the energies here.", "The level (+1/0) isn't settled, since if the localised hole comes out too deep, it comes out too near the valence band. At the level (0/−1) the hole is localised on a single O (one with 4 Ba and 1 Sb neighbours). Its energy is taken from the orbital that it empties, in the distorted cell with that orbital filled, since r²SCAN would spread it out, and moves with the valence-band top from r²SCAN to HSE06.", "At a charge of −1, it has 6 O at 1.91 to 2.12 Å, where Te had 6 O at 1.86 to 2.05 Å. At a charge of +1, it has 6 O at 1.87 to 2.06 Å, where Te had 6 O at 1.86 to 2.05 Å, and lies 0.3 Å off the site, and 2 O atoms have moved 0.7 to 0.8 Å off their sites. At a charge of 0 the defect has the localised hole. 80% of its orbital is on one O. The O's bond to Sb, of 1.91 Å, lengthens by 0.09 Å, and its 4 bonds to Ba, of 2.70 to 2.91 Å, lengthen by between 0.07 and 0.28 Å.", "At a charge of 0 the defect can capture an electron from the conduction-band bottom, which frees 3.20 eV. The atoms then move, by 4.2 amu^½ Å in mass-weighted distance, and give 1.18 eV to phonons, so the emission peaks at 2.02 eV. Of that relaxation, 0.36 eV is the correction for the cell's size, mostly for the ions' polarisation beyond it. The motion and its forces are only those within the cell. By the forces that set off that motion, the phonons' mean energy is 48 meV, and so the Huang–Rhys factor is 25. That makes the band 0.56 eV wide at half its height in the cold, and 0.65 eV at 300 K. The two states' parabolas cross 0.87 eV up, which is the classical barrier to capture without light. Any error in HSE06's gap passes into these energies. Stiff modes rule the phonons' mean energy, so the Huang–Rhys factor is a lower bound. The electron is taken from its band's edge, though by this method it first traps itself in this crystal, by 0.85 eV, which would lower the zero-phonon line by as much. In our tests in GaN, this method's emission peaks were 0.15 to 0.9 eV too low.", "By this method a hole also traps itself in the perfect crystal, by 0.62 eV, so no more than the rest of its depth binds it to the defect.", "O₂ is taken as no richer than at 1000 K and 1 bar, and all else is at 0 K. With the Fermi level less than 1.38 eV below the conduction-band bottom its energy is below zero, so it would form until it had pushed the Fermi level back.", "With two or more holes, this defect may have a lower structure than the search found, since two O atoms can then bond, and not every pair was tried. So the values that this is likeliest to change aren't given, and the others are for the structures that were found."]}, "run_times": {"this_property": ["Our DFT code, HSE06 single point with band energies (28 atoms, 32 k-points, bands at 1 k-point): 1.8 min on 16 vCPUs (AMD EPYC).", "Our DFT code, r²SCAN single point with band energies, 2 runs (28 atoms, 50 k-points): 19 s (bands at 4 k-points) and 66 s (bands at 13 k-points) on 4 vCPUs.", "Our DFT code, r²SCAN DFPT Γ-point phonons, permittivity and Born charges with their ground state (28 atoms, 32 k-points, further k-points of its own for the field's response): 91 s on 16 vCPUs (AMD EPYC).", "pydefect, finite-size charge corrections, 16 runs: 2 to 4 s each on 4 vCPUs, summing to 36 s.", "Our DFT code, r²SCAN single point, 5 runs (84 atoms, 1 k-point): from 29 s (charged cell) to 73 s (spin-polarised) on 4 vCPUs (Intel Xeon), summing to 3.7 min.", "Its runs, timed or not, include those on the perfect crystal, and any on an element, but not those behind its hull of competing phases."]}}